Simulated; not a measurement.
{"formula": "Mg4Au2In", "space_group": "R-3m", "property": "orbital make-up of the electronic states", "method": {"name": "r²SCAN, with Löwdin's projections of the states", "program": "our DFT code", "known_error": "In our tests on 61 crystals, our DFT code and VASP agreed within 0.05 eV on a centre and 1 point on a share nine times in ten, but another choice of orbitals often changes a share by 10 to 60% of itself, and typically moves a centre by 0.1 eV, or by 0.3 for an early metal's d and 0.7 for a metal's p."}, "notes": ["Our DFT code projects the states on free atoms' orbitals, made orthogonal by Löwdin's method, and our own script averages over energy, so counts and shares are approximate.", "A shell's centre is the mean energy of the middle 80% of its filled states, over all its element's atoms, and its marks are the means around their 10% and 90% points. Its count includes its share of the bonds, so a formally empty shell has one too.", "Energies are from the Fermi level, and states are counted down to −12 eV, or −17 for In 5s and In 5p. A shell may have gaps between its marks, so its centre is a mean and needn't be a level. Weight in a distant band can pull a mark far out, and the centre too.", "Densities of states are of both spins, and are converged to about 5%, except beside narrow peaks and in dips. Those at the Fermi level are averaged over about 0.1 eV, so beside a steep edge they take in its tail.", "These states are calculated without spin–orbit coupling, which would split Au 5d and In 5p."], "caution": "Some of these results are doubtful; see the notes after them.", "values": {"filled_shells": {"Au 5d": {"electrons_per_atom": 9.8, "centre_eV": -5.28, "lower_mark_eV": -5.7, "upper_mark_eV": -4.7}, "In 5s": {"electrons_per_atom": 1.6, "centre_eV": -6.06, "lower_mark_eV": -8.7, "upper_mark_eV": -1.9}, "In 5p": {"electrons_per_atom": 3.5, "centre_eV": -3.08, "lower_mark_eV": -6.6, "upper_mark_eV": -0.7}}, "states_at_the_fermi_level_per_eV_per_atom": 0.34, "mean_states_per_eV_per_atom_in_ranges_from_the_fermi_level": {"−1.5 to 0 eV": 0.3, "−0.3 to 0 eV": 0.31, "0 to 0.3 eV": 0.34, "0 to 1.5 eV": 0.33}, "shares_at_the_fermi_level_percent": {"In 5p": 19, "In 5s": 5, "Au 5d": 4, "the rest": 72}, "states_at_the_fermi_level_per_eV_per_atom_of_its_element": {"Au 5d": 0.047, "In 5s": 0.12, "In 5p": 0.45}}, "structure": {"cell": {"a": 4.657, "c": 22.622}, "sites": [["Mg", "6c", 0, 0, 0.1317], ["Mg", "6c", 0, 0, 0.3888], ["Au", "6c", 0, 0, 0.2513], ["In", "3a", 0, 0, 0]], "relaxed_in": "r²SCAN", "starting_structure": "a calculated one from the Alexandria database"}, "ground_state": {"method": "r²SCAN", "program": "our DFT code", "energy_above_hull_meV_per_atom": 34, "magnetic_order": "none"}, "notes_on_the_results": {"notes": ["Within 1.5 eV of the Fermi level the density of states, per eV and atom and averaged over about 0.1 eV, is highest (0.37) at −1.45 eV. Within 1.5 eV of the Fermi level it is lowest (0.27) at −0.65 eV.", "The rest of the states lies in shells that aren't named, such as most elements' outer s, or in no orbital, as between the atoms. At the Fermi level it is so large that the named shells are a poor description. Most metals' empty p shells aren't projected on, so their neighbours' counts and shares take in part of that weight."]}, "run_times": {"this_property": ["Our DFT code, r²SCAN single point with density of states (7 atoms, 9×9×9 k-mesh, 17×17×17 k-mesh for the density of states): 18 s on 16 vCPUs (AMD EPYC)."]}}